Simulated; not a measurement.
{"formula": "Na2ReF6", "space_group": "P4_2/mnm", "property": "magnetic ground state among collinear orders", "method": {"name": "r²SCAN", "program": "dft", "known_error": "On insulators without a U in our tests, it told rightly whether a magnet has a net moment or is an antiferromagnet in 124 of 135, missed measured ordered moments by 0.4 μB on average, and gave an order to 9 of 22 that really have none. Its competing phases and elements may have used any of our builds. Put on one zero, their energies agreed within 0.13 meV per atom in nine of ten, but about one magnetic run in fifty ended in another state."}, "notes": ["The moments are spins alone, and a site's is that within a sphere whose radius is about 0.4 of its atom's shortest bond. That holds only a third to three quarters of a 4d or 5d ion's spin.", "A label such as F1 counts that element's sites, in the structure's order.", "The values with spin–orbit coupling rest on a further run, with no atom moved and the spins started along c. All the others leave it out.", "With spin–orbit coupling a gap in r²SCAN is usually too narrow, so it needn't be nearer the real one than the gap without.", "The magnetic orders were compared without spin–orbit coupling, which is strong on Re, and can change which is lowest."], "caution": "Some of these results are doubtful; see the notes after them.", "values": {"magnetic_order": "ferromagnetic", "kind_of_order_is_decided_in_this_method": false, "net_moment_μB_per_formula_unit": 3.0, "magnetisation_T": 0.28, "site_moments_μB": {"Re": 1.49, "F1": 0.07, "F2": 0.07}, "with_spin_orbit": {"sizes_of_spin_moments_μB": {"Re": 1.46}, "net_spin_moment_μB_per_formula_unit": 2.95}, "without_it_on_the_same_k_points": {"sizes_of_spin_moments_μB": {"Re": 1.49}, "net_spin_moment_μB_per_formula_unit": 3.0}, "list_of_orders": [{"order": "spins opposed in none of the Re–Re pairs at 5.01 Å and all at 6.17 Å", "energy_meV_per_magnetic_atom": -0.1}, {"order": "spins opposed in half of the Re–Re pairs at 5.01 Å and half at 6.17 Å", "energy_meV_per_magnetic_atom": 0.0}, {"order": "spins opposed in none of the Re–Re pairs at 5.01 Å and half at 6.17 Å", "energy_meV_per_magnetic_atom": 0.0}, {"order": "parallel spins", "energy_meV_per_magnetic_atom": 0}, {"order": "spins opposed in all of the Re–Re pairs at 5.01 Å and half at 6.17 Å", "energy_meV_per_magnetic_atom": 0.0}]}, "structure": {"cell": {"a": 5.007, "c": 10.098}, "sites": [["Na", "4e", 0, 0, 0.3359], ["Re", "2a", 0, 0, 0], ["F", "4f", 0.2773, 0.2773, 0], ["F", "8j", 0.316, 0.316, 0.3545]], "relaxed_in": "r²SCAN", "starting_structure": "a calculated one from the Open Quantum Materials Database"}, "ground_state": {"method": "r²SCAN", "program": "dft", "energy_above_hull_meV_per_atom": 0}, "notes_on_the_results": {"notes": ["By their coarse meshes of k-points, the list's energies can be several meV off.", "The lowest orders that were compared lie within 1 meV per magnetic atom of each other, so in this method the crystal would order only below about 10 K, if at all, unless other pairs of spins couple more strongly.", "The magnetic order is undecided, since the lowest states are too close to rank with confidence. One of them has opposed spins and no net moment, and the values are for another.", "No state is clearly lower than this one, of those found from six collinear starts. The list's distances and energies, per Re, are from rougher runs with fewer k-points, on the structure relaxed from parallel spins. With the full k-points, and relaxed only where that promised a gain, the best other state lies 0.1 meV per Re lower. That is so slight that parallel spins are shown by convention. In the rougher runs, an opposed order at 0.0 meV per Re has a gap in r²SCAN that is 0.11 eV wider than parallel spins'. The list leaves out the state without moments, which lies at +2054.", "Without a U, the gap in r²SCAN of a compound with moments on an open d shell can be several times too narrow."]}}